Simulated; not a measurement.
{"formula": "Ga2O3", "space_group": "R-3c", "property": "a dopant's or impurity's charge states, levels and formation energy", "of": {"defect": "Ti on Ga's site"}, "series": ["Guests on Ga's site in Ga2O3 (R-3c)", "Ti on Ga's site in different crystals"], "results": {"r²SCAN": {"method": {"name": "r²SCAN supercell at one k-point, searched from several starting structures in PBEsol, corrected for its size, and set against HSE06's band edges, with the energies of the states that are stable or nearly so from a larger supercell of 190 atoms", "program": "VASP 6.6.1 for the supercells and the alignment of the band edges, and our DFT code for the host's permittivities, gap in HSE06 and competing phases, with our own scripts for the search, the relaxations and the size correction", "known_error": "As it's run here, against 45 measured levels of 3d metals on a site (19 in Si or Ge), this method was 0.21 eV off on average, or 17% of the gap (101% at worst), and mostly too high, where guessing mid-gap is 24% off. Any that it didn't find in the gap (8) count as at its edge. That missed our pass mark, since it often mistook the change from one guest to another. As it's run here, 30 levels of 3d metals were 0.19 eV from measured ones on average, or 22% of their mean depth, and mostly too high. Any that it didn't find in the gap (1) count as at its edge. The tests of the method as it's run here weren't blind: the calculation, and our rules for which values count, were refined after results on those cases had been seen, though nothing was fitted to them. With earlier builds and no larger supercell, a blind test passed our mark on 28 levels of Ti to Cu, nearly all in tetrahedral semiconductors, whose depths were 0.18 eV from measured ones on average (21% of the mean depth), though both in gaps of over 3.5 eV were 0.8 eV too high. Formation energies were checked only for 8 interstitial 3d metals in Si, and were 0.43 eV (16%) from measured ones on average, and mostly too low.", "formation_energies": "They are VASP's, all lowered by 0.09 eV, which is our DFT code's difference from it on single points at a charge of +1, each with its own elements. That is because VASP's PAW files here are lighter."}, "values": {"host_band_gap_in_HSE06_eV": 4.64, "stable_charges": [1, 0], "further_charges_may_be_stable": true, "transition_levels": [{"charges": "+1/0", "above_valence_band_eV": null, "below_conduction_band_eV": null}], "formation_energy_with_fermi_level_at_valence_band_top_eV": {"+1": -3.21, "0": null}, "formation_energy_with_fermi_level_in_mid_gap_eV": -0.89, "growth_for_these_energies": {"favours_the_defect": "most", "chemical_potentials_from_elements_at_0_K_eV": {"Ti": -3.44, "Ga": -0.17}, "in_equilibrium_with": ["solid GaO from our own calculations", "solid Ga₄TiO₈ from the Materials Project"]}, "unpaired_electrons": {"+1": 0, "0": 1}}, "bader_charges": {"method": "Bader's partition of r²SCAN's density in our DFT code, on VASP's structures and spins, in units of e. They are usually much smaller than formal charges.", "by_the_cell's_charge": {"+1": {"guest": 2.35, "atom_that_it_replaces": 2.01, "nearest_neighbours": [{"element": "O", "count": 6, "mean_charge": -1.3, "in_the_perfect_crystal": -1.34}]}}}, "second_code": {"method": "Our DFT code repeated the stable states in r²SCAN as single points on VASP's structures and spins, with its own PAW files and its own energies of the elements. It then searched each for a lower electronic state, with the spin free and the atoms held. The structures, the band edges, any change in a larger supercell and any hydrogen-like estimate are taken from the first calculation, so those aren't checked. For a localised carrier only the closed shell at its structure was repeated, since its energy is taken from that.", "formation_energy_from_the_elements_in_mid_gap": {"VASP_eV": -4.07, "dft_eV": -4.16, "difference_as_percent": -2.1}, "search_by_charge": {"+1": "It found no state more than 0.05 eV lower."}}}, "HSE06": {"method": {"name": "HSE06 supercell at one k-point, with the atoms relaxed from where r²SCAN left them after a search in PBEsol, and corrected for its size, with r²SCAN's changes of energy in a larger supercell of 190 atoms", "program": "Our DFT code, after the semilocal runs in VASP 6.6.1, with our own scripts for the search, the relaxations and the size correction", "known_error": "As it's run here, against 45 measured levels of 3d metals on a site (19 in Si or Ge), this method was 0.18 eV off on average, or 16% of the gap (101% at worst), where guessing mid-gap is 24% off. Any that it didn't find in the gap (7) count as at its edge. That missed our pass mark, since it often mistook the change from one guest to another. As it's run here, 30 levels of 3d metals were 0.18 eV from measured ones on average, or 21% of their mean depth. Any that it didn't find in the gap (5) count as at its edge. The tests of the method as it's run here weren't blind: the calculation, and our rules for which values count, were refined after results on those cases had been seen, though nothing was fitted to them."}, "values": {"host_band_gap_eV": 4.64, "stable_charges": [1, 0], "further_charges_may_be_stable": true, "transition_levels": [{"charges": "+1/0", "above_valence_band_eV": 3.94, "below_conduction_band_eV": 0.7}], "capture_of_a_carrier": {"charge_before": 0, "captures": "hole", "zero_phonon_line_eV": 3.94, "relaxation_energy_eV": 1.11, "mean_phonon_energy_meV": 76, "huang_rhys_factor": 14.6, "classical_barrier_to_nonradiative_capture_eV": 1.8, "emission_peak_if_radiative_eV": 2.83, "emission_width_at_300_K_eV": 0.72}}, "second_code": {"method": "For a random sample, VASP repeated this study in HSE06 with its own PAW files, from the same structures of r²SCAN's, which it relaxed. It shares the host's gap, the step from the supercell's k-point to the valence-band top, the permittivity and r²SCAN's changes in a larger supercell. It tried only the spins that r²SCAN had, and made no search for a lower state.", "levels_above_valence_band": {"(+1/0)": {"dft_eV": 3.94, "VASP_eV": 3.89, "difference_as_percent_of_the_gap": -1.1}}, "formation_energy_from_the_elements_in_mid_gap": {"dft_eV": -4.22, "VASP_eV": -4.09, "difference_as_percent": 3.0}}}, "DD-RSH-CAM": {"method": {"name": "DD-RSH-CAM supercell at one k-point, with the atoms relaxed from where r²SCAN left them after a search in PBEsol, and corrected for its size, with r²SCAN's changes of energy in a larger supercell of 190 atoms", "program": "Our DFT code, after the semilocal runs in VASP 6.6.1, with our own scripts for the search, the relaxations and the size correction", "known_error": "As it's run here, against 42 measured levels of 3d metals on a site (19 in Si or Ge), this method was 0.23 eV off on average, or 19% of the gap (89% at worst), where guessing mid-gap is 24% off. Any that it didn't find in the gap (7) count as at its edge. That missed our pass mark, since it often mistook the change from one guest to another. It gave no value for 3 more. As it's run here, 27 levels of 3d metals were 0.44 eV from measured ones on average, or 51% of their mean depth. We count that as a miss. Any that it didn't find in the gap (7) count as at its edge. It gave no value for 3 more, which may be the harder ones. The tests of the method as it's run here weren't blind: the calculation, and our rules for which values count, were refined after results on those cases had been seen, though nothing was fitted to them."}, "values": {"host_band_gap_eV": 5.89, "stable_charges": [1, 0], "further_charges_may_be_stable": true, "transition_levels": [{"charges": "+1/0", "above_valence_band_eV": 4.52, "below_conduction_band_eV": 1.37}], "capture_of_a_carrier": {"charge_before": 0, "captures": "hole", "zero_phonon_line_eV": 4.52, "relaxation_energy_eV": 1.24, "mean_phonon_energy_meV": 78, "huang_rhys_factor": 15.9, "classical_barrier_to_nonradiative_capture_eV": 2.18, "emission_peak_if_radiative_eV": 3.28, "emission_width_at_300_K_eV": 0.77}}, "second_code": {"method": "For a random sample, VASP repeated this study in DD-RSH-CAM with its own PAW files, from the same structures of r²SCAN's, which it relaxed. It shares the host's gap, the step from the supercell's k-point to the valence-band top, the permittivity and r²SCAN's changes in a larger supercell. It tried only the spins that r²SCAN had, and made no search for a lower state.", "levels_above_valence_band": {"(+1/0)": {"dft_eV": 4.52, "VASP_eV": 4.45, "difference_as_percent_of_the_gap": -1.2}}}}}, "agreement": "The functionals r²SCAN, HSE06 and DD-RSH-CAM agree that this defect can turn positive (a donor level), and that it is stable at a charge of +1 and 0. A level counts here however deep it is, and needn't dope the crystal. Further charges may be stable in each. The one level that can be compared is (+1/0): HSE06 and DD-RSH-CAM put it 85% and 77% of the way up their gaps, and differ by 8% of the gap. Levels that aren't settled in r²SCAN are left out of this comparison, and may differ more. These results aren't independent: the hybrids start from r²SCAN's structures and spins, or from each other's, and try no other charge, and r²SCAN takes HSE06's band edges.", "formation_energy_from_the_elements_in_mid_gap": {"about": "The guest comes from its element at 0 K, and any atom that it replaces returns to its own, so no compound limits their chemical potentials. The Fermi level is in the middle of HSE06's gap, and each method has its own lowest charge there. The elements have r²SCAN's structures and magnetic orders in each method, but for weak moments and moves worth under 0.05 eV, and any change that r²SCAN found in a larger supercell is added in each. Unless it's noted otherwise, the r²SCAN and rev-vdW-DF2 values are VASP's, shifted by our DFT code's difference from it on single points in r²SCAN. The HSE06 value comes from the same code and supercells as its levels, with no dispersion forces. The rev-vdW-DF2 value comes from single points in VASP on r²SCAN's structures and spins, at each charge within 0.5 eV of the lowest in r²SCAN. HSE06's and rev-vdW-DF2's formation energies haven't been checked against measurements. HSE06's value rests on elemental Ti, and a hybrid is poorly suited to a metal with partly filled d bands.", "r²SCAN": {"program": "VASP, shifted towards our DFT code", "charge": 1, "energy_eV": -4.16}, "HSE06": {"program": "our DFT code", "charge": 1, "energy_eV": -4.22, "by_charge_with_fermi_level_at_valence_band_top_eV": {"+1": -6.54, "0": -2.6}}, "rev-vdW-DF2": {"program": "VASP, shifted towards our DFT code", "charge": 1, "energy_eV": -4.05}, "agreement": {"on_the_sign": "they agree", "spread_eV": 0.17, "spread_as_percent_of_the_mean_size": 4}}, "explaining_quantities": {"about": "These are for the first supercell, and the charges that came out stable, except those whose energy is only an estimate. Each functional relaxes from the last one's structure, and stops once it's predicted to gain under 8 meV more (16 in r²SCAN, after its first step), so distances may be a few hundredths of an Å off its own minimum, or still the last one's. One k-point can split bonds that should be equal, by as much as 6% for a soft centre in a narrow gap, and so a splitting of that size doesn't show a real distortion. A guest's move off its site may be false too. Orbitals are Kohn–Sham ones at the supercell's one k-point, which misses the band edges, and count from that functional's own valence-band top with no correction for the cell's charge, so they aren't transition levels. The nearest atoms needn't all be bonded.", "host_band_edges_on_r²SCAN's_structure_with_the_mean_potentials_aligned": {"r²SCAN": {"valence_band_top_eV": 0.0, "conduction_band_bottom_eV": 3.54}, "HSE06": {"valence_band_top_eV": -0.8, "conduction_band_bottom_eV": 3.83}}, "host_static_permittivity_in_r²SCAN_principal_values": [12.3, 12.3, 18.1], "r²SCAN": {"moments_and_shares": "within VASP's atomic spheres", "nearest_atoms_of_the_replaced_atom_Å": {"O": [1.93, 1.93, 1.93, 2.07, 2.07, 2.07]}, "by_charge": {"+1": {"nearest_atoms_Å": {"O": [1.89, 1.89, 1.89, 2.07, 2.07, 2.07]}, "guest_off_its_site_Å": 0.01, "largest_move_of_a_host_atom_Å": 0.05, "the_cell's_moment_μB": 0, "highest_filled_orbital": {"eV": -0.14, "percent_on_the_guest": 0}, "lowest_empty_orbital": {"eV": 3.7, "percent_on_the_guest": 85}}, "0": {"is_settled": false, "nearest_atoms_Å": {"O": [1.92, 1.99, 2.01, 2.09, 2.09, 2.11]}, "guest_off_its_site_Å": 0.04, "largest_move_of_a_host_atom_Å": 0.06, "percent_of_the_trapped_carrier_on_the_guest": 88}}}, "HSE06": {"moments_and_shares": "Hirshfeld's and Voronoi's, in our DFT code", "nearest_atoms_of_the_replaced_atom_Å": {"O": [1.93, 1.93, 1.93, 2.07, 2.07, 2.07]}, "by_charge": {"+1": {"nearest_atoms_Å": {"O": [1.86, 1.86, 1.87, 2.06, 2.06, 2.06]}, "guest_off_its_site_Å": 0.0, "largest_move_of_a_host_atom_Å": 0.07, "the_cell's_moment_μB": 0, "highest_filled_orbital": {"eV": -0.16, "percent_on_the_guest": 0}, "lowest_empty_orbital": {"eV": 5.18, "percent_on_the_guest": 74}}, "0": {"nearest_atoms_Å": {"O": [1.94, 2.01, 2.03, 2.08, 2.09, 2.11]}, "guest_off_its_site_Å": 0.05, "largest_move_of_a_host_atom_Å": 0.07, "the_cell's_moment_μB": 1, "moment_on_the_guest_μB": 0.86, "highest_filled_orbital": {"eV": 3.22, "percent_on_the_guest": 78}, "lowest_empty_orbital": {"eV": 5.88, "percent_on_the_guest": 1}}}}, "DD-RSH-CAM": {"moments_and_shares": "Hirshfeld's and Voronoi's, in our DFT code", "nearest_atoms_of_the_replaced_atom_Å": {"O": [1.93, 1.93, 1.93, 2.07, 2.07, 2.07]}, "by_charge": {"+1": {"nearest_atoms_Å": {"O": [1.87, 1.87, 1.87, 2.05, 2.06, 2.06]}, "guest_off_its_site_Å": 0.01, "largest_move_of_a_host_atom_Å": 0.07, "the_cell's_moment_μB": 0, "highest_filled_orbital": {"eV": -0.16, "percent_on_the_guest": 0}, "lowest_empty_orbital": {"eV": 6.86, "percent_on_the_guest": 73}}, "0": {"nearest_atoms_Å": {"O": [1.94, 2.02, 2.04, 2.08, 2.09, 2.11]}, "guest_off_its_site_Å": 0.04, "largest_move_of_a_host_atom_Å": 0.08, "the_cell's_moment_μB": 1, "moment_on_the_guest_μB": 0.88, "highest_filled_orbital": {"eV": 2.63, "percent_on_the_guest": 77}, "lowest_empty_orbital": {"eV": 7.21, "percent_on_the_guest": 1}}}}}, "structure": {"host": {"relaxed_in": "r²SCAN", "relaxed_by": "our DFT code", "cell": {"a": 4.986, "c": 13.444}, "sites": [["Ga", "12c", 0, 0, 0.1446], ["O", "18e", 0.3036, 0, 0.25]], "starting_structure": "a measured one from the Crystallography Open Database"}, "defect_in_r²SCAN": {"supercell_vectors_Å": [[-4.986, -8.635, 0.0], [-9.971, 0.0, 0.0], [-4.986, -2.878, -8.962]], "the_16_nearest_atoms_from_the_guest_by_charge_Å": {"+1": [["O", 0.76, -1.52, -0.82], ["O", 0.93, 1.42, -0.82], ["O", -1.7, 0.1, -0.83], ["O", 1.51, 0.01, 1.41], ["O", -0.77, 1.3, 1.42], ["O", -0.75, -1.32, 1.42], ["Ga", 0.0, 0.0, 2.87], ["Ga", -0.02, -2.92, 0.61], ["Ga", 2.53, 1.45, 0.61], ["Ga", -2.52, 1.47, 0.6], ["O", 3.24, 0.14, -0.83], ["O", -1.5, -2.88, -0.83], ["Ga", 2.52, -1.43, -1.68], ["O", -1.75, 2.74, -0.83], ["Ga", -2.5, -1.47, -1.68], ["Ga", -0.02, 2.9, -1.68]], "0, not settled": [["O", -1.71, 0.13, -0.85], ["O", 0.82, -1.6, -0.85], ["O", 1.05, 1.48, -0.87], ["O", -0.72, -1.34, 1.43], ["O", 1.54, 0.02, 1.41], ["O", -0.75, 1.35, 1.44], ["Ga", 0.03, 0.02, 2.84], ["Ga", -2.47, 1.47, 0.59], ["Ga", 0.04, -2.88, 0.57], ["Ga", 2.53, 1.46, 0.56], ["Ga", -2.47, -1.44, -1.68], ["O", -1.48, -2.87, -0.84], ["Ga", 0.04, 2.9, -1.67], ["O", -1.7, 2.76, -0.84], ["Ga", 2.53, -1.43, -1.67], ["O", 3.29, 0.14, -0.84]]}}}, "notes": {"on all the methods": ["Charges from +1 to −1 were calculated, in a supercell of 80 atoms whose images lie 10.0 Å apart. There, at one mean-value k-point, away from Γ, VASP relaxed 16 defect structures with PBEsol, and then, with r²SCAN, the best at each charge that the defect held. A relaxation stops, often at its first step in the second functional, once it is predicted to gain under 4 meV more in the first or 8 meV in the second (16 after its first step), and that gain is counted. One that runs out of steps may have up to 50 meV left. The size correction (after Kumagai and Oba) uses a static permittivity of 12.3 to 18.1 by axis. Of the structures in PBEsol, 4 began from random distortions, at a charge of +1. Where PBEsol left other forms near the best there, the lowest few were relaxed in r²SCAN too. That stage found no clearly lower state that is counted.", "Only the nearest neighbours are listed, so longer bonds may be left out.", "Every value leaves out spin–orbit coupling, which in r²SCAN hardly changes the host's gap.", "The host was relaxed with its symmetry kept. On a coarser k-mesh that both codes took, VASP's gap with the supercell's PAW files differs from our DFT code's in HSE06 by −0.019 eV (−0.4%), and in DD-RSH-CAM by −0.041 eV (−0.7%). The conduction-band bottom is set by our DFT code's gap, so depths below it from VASP's cells would change by as much against VASP's own.", "DD-RSH-CAM's share of exact exchange comes from the electronic permittivity in r²SCAN, and wasn't made self-consistent. Fitted to the screening in the random-phase approximation on r²SCAN's bands, its inverse range is 1.53 Å⁻¹.", "The search can still miss a lower structure. In 91 settled defects of a random sample, twelve further random starting structures at each charge that they held lowered the least energy at some Fermi level by over 0.1 eV in 11, in r²SCAN's first supercell. The median of those falls was 0.4 eV (17% of the gap), and the largest 1.9 eV. Counting unstable charges too, 27 of 424 states fell by over 0.1 eV. This record's values include no such further random structures.", "To scale any error here, 0.1 eV is 2.2% of this crystal's gap in HSE06. The tests and other runs of ours that the methods' notes cite mostly used earlier builds of the programs."], "on r²SCAN": ["Aligned by the mean electrostatic potential, HSE06's valence-band top lies 0.80 eV below r²SCAN's, and its conduction-band bottom 0.29 eV above r²SCAN's, whose gap is 3.54 eV with the supercell's settings. Unless it is said below, a deep level stays put while those edges move, so its depth changes by that edge's shift.", "With r²SCAN, VASP also relaxed the states that are stable or nearly so in a larger supercell, of 190 atoms whose images lie 13.3 Å apart, and corrected them likewise. That changed their energies by 0.00 eV at +1 and +0.01 eV at 0 with the electron trapped. The results include those changes, while the structures and the relaxation that follows a capture are the first cell's. Any other charge takes the change of the nearest one that was repeated without a trapped carrier. Counting from the valence-band top, the first cell alone gave (+1/0) at 3.58 eV. Not all of that is settled.", "It isn't known whether the defect can turn negative.", "At a charge of +1, it has 6 O at 1.89 to 2.07 Å, where Ga had 6 O at 1.93 to 2.07 Å. At a charge of 0 the defect has the localised electron. 88% of its orbital is on one Ti. The Ti's 6 bonds to O, of 1.89 to 2.07 Å, lengthen by between 0.01 and 0.13 Å.", "The following capture's numbers are only for information, and aren't settled, since the energy of one of its two charges isn't. At a charge of 0 the defect can capture a hole from the valence-band top, which frees 3.58 eV. The atoms then move, by 1.3 amu^½ Å in mass-weighted distance, and give 0.96 eV to phonons, so the emission peaks at 2.62 eV. Of that relaxation, 0.40 eV is the correction for the cell's size, mostly for the ions' polarisation beyond it. The motion and its forces are only those within the cell. By the forces that set off that motion, the phonons' mean energy is 75 meV, and so the Huang–Rhys factor is 13. That makes the band 0.63 eV wide at half its height in the cold, and 0.67 eV at 300 K. The two states' parabolas cross 1.8 eV up, which is the classical barrier to capture without light. Any error in HSE06's gap passes into these energies.", "Where Ti has a partly filled d or f shell, its levels are less sure, since r²SCAN misplaces such a shell. At a charge of −1 the extra electrons spread widely from each of the search's usual starting structures that settled in PBEsol, whose conduction band lies too low. So four distorted starting structures were relaxed again at a k-point where that band lies 0.93 eV higher. None gave a settled structure with those electrons localised in the gap. A DX centre isn't ruled out.", "At a charge of 0 the electron settles deeply on Ti, whose empty levels r²SCAN may put far too low, so that charge's energy and levels aren't settled.", "These numbers aren't settled, and are only for information. With the Fermi level at the valence-band top, the formation energy came out at 0.37 eV at a charge of 0. A localised carrier's energy is from an orbital of the distorted cell without it, and moves with its band edge from r²SCAN to HSE06. Counted from the valence-band top, the runs put the level (+1/0) at 3.58 eV.", "O₂ is taken as no richer than at 1000 K and 1 bar, and all else is at 0 K. With the Fermi level less than 3.21 eV above the valence-band top its energy is below zero, so it would form until it had pushed the Fermi level back.", "HSE06 often makes so wide a gap too narrow, by a few tenths of an eV or, in the widest, by over 2 eV, so levels may lie further from one edge or both than is given, and one just inside the true gap may be missed. The edges' error also passes into the formation energies of charged states, and of those with a shallow or localised carrier.", "The chemical potentials rest on energies at 0 K in r²SCAN, by our DFT code, of the elements, the host and any competing phases, each relaxed within its symmetry and searched for lower magnetic states in small cells. Those phases were picked from lists of known and predicted crystals by earlier calculations and learned potentials' estimates, so one may have been missed. Unmeasured cells that seem to be only the host with a little of the guest weren't counted.", "The potentials depend on a compound of which our lists have no measured structure. If it isn't really so stable, the defect would usually cost less.", "By these energies, which may misrank them, this crystal lies at least 17 meV per atom above another form of its formula. Competing phases that are at least four fifths that formula were raised by as much for that part of their atoms, or that difference would count many times over."], "on HSE06": ["Our DFT code then relaxed the perfect cell and three of the defect's structures in HSE06, on the same lattice. The perfect cell's atoms hardly moved. The valence-band top and the gap of 4.64 eV are HSE06's by our DFT code for the crystal's own cell, whose atoms were relaxed likewise, but on a k-mesh and with its symmetry kept. That hardly changed the gap.", "At each structure's end our DFT code searched for a lower electronic state, with the net spin free. The atoms were held in that search, so it can miss a state that is lower only once they have moved. For the states that count it found none more than 0.03 eV lower.", "With r²SCAN, VASP also relaxed the states that are stable or nearly so in a larger supercell, of 190 atoms whose images lie 13.3 Å apart, and corrected them likewise. That changed their energies by 0.00 eV at +1 and +0.01 eV at 0. HSE06 wasn't run in that cell, and its energies at those charges are given the same changes. Any other charge takes the change of the nearest one that was repeated without a trapped carrier. Where its own electron is spread and not trapped, that state takes the change of the one without it.", "As the Fermi level rises through the gap, the defect's charge goes from +1 to 0. (+1/0) lies 3.94 eV above the valence-band top and 0.70 eV below the conduction-band bottom. No negative state was found to be stable in the gap (but no starting structure put a second electron into the first one's distortion).", "Counting from the valence-band top, the study from r²SCAN's energies, in the same gap, has (+1/0) at 3.58 eV. That study's energy at a charge of 0 isn't plain r²SCAN's, whose self-interaction tends to spread a carrier. The trapped electron's energy is taken from its orbital, as calculated in the same structure without that carrier. Not all of that study's levels are settled.", "At a charge of +1, it has 6 O at 1.86 to 2.06 Å, where Ga had 6 O at 1.93 to 2.07 Å. At a charge of 0, with one unpaired electron and 86% of the atoms' spin on one Ti, it has 6 O at 1.94 to 2.11 Å, where Ga had 6 O at 1.93 to 2.07 Å.", "The defect's own relaxation in HSE06 gained 0.02 eV at +1 and 0.01 eV at 0. With self-interaction taken out, the study in r²SCAN traps an electron 1.05 eV from the conduction-band bottom, at a charge of 0. Methods can differ by half an eV or more on such a carrier, even on one structure.", "At a charge of 0 the defect can capture a hole from the valence-band top, which frees 3.94 eV. The atoms then move, by 1.3 amu^½ Å in mass-weighted distance, and give 1.11 eV to phonons, so the emission peaks at 2.83 eV. Of that relaxation, 0.38 eV is the correction for the cell's size, mostly for the ions' polarisation beyond it. The motion and its forces are only those within the cell. By the forces that set off that motion, the phonons' mean energy is 76 meV, and so the Huang–Rhys factor is 15. That makes the band 0.68 eV wide at half its height in the cold, and 0.72 eV at 300 K. The two states' parabolas cross 1.8 eV up, which is the classical barrier to capture without light. Any error in HSE06's gap passes into these energies. Stiff modes rule the phonons' mean energy, so the Huang–Rhys factor is a lower bound. This isn't the light of a transition within Ti's own d or f shells, which wasn't calculated. This hybrid's light, as it's calculated here, wasn't checked against measurement.", "Where Ti has a partly filled d or f shell, its levels are less sure, since its starting structures and spins come from semilocal functionals, and a hybrid too can misplace such a shell. At a charge of −1 the extra electrons spread widely from each of the search's usual starting structures that settled in PBEsol, whose conduction band lies too low. So four distorted starting structures were relaxed again at a k-point where that band lies 0.93 eV higher. None gave a settled structure with those electrons localised in the gap. A DX centre isn't ruled out.", "HSE06 often makes so wide a gap too narrow, by a few tenths of an eV or, in the widest, by over 2 eV, so levels may lie further from one edge or both than is given, and one just inside the true gap may be missed."], "on DD-RSH-CAM": ["Our DFT code then relaxed the perfect cell and three of the defect's structures in DD-RSH-CAM, on the same lattice. The perfect cell's atoms moved by up to 0.01 Å, which gained 0.00 eV, and the defect's structures were given the same moves beforehand. The valence-band top and the gap of 5.89 eV are DD-RSH-CAM's by our DFT code for the crystal's own cell, whose atoms were relaxed likewise, but on a k-mesh and with its symmetry kept. That hardly changed the gap. DD-RSH-CAM's share of exact exchange falls from 100% at short range to 25% at long range, which is the inverse of the crystal's electronic permittivity, and is half way between at 0.3 Å.", "At each structure's end our DFT code searched for a lower electronic state, with the net spin free. The atoms were held in that search, so it can miss a state that is lower only once they have moved. For the states that count it found none more than 0.03 eV lower.", "With r²SCAN, VASP also relaxed the states that are stable or nearly so in a larger supercell, of 190 atoms whose images lie 13.3 Å apart, and corrected them likewise. That changed their energies by 0.00 eV at +1 and +0.01 eV at 0. DD-RSH-CAM wasn't run in that cell, and its energies at those charges are given the same changes. Any other charge takes the change of the nearest one that was repeated without a trapped carrier. Where its own electron is spread and not trapped, that state takes the change of the one without it.", "As the Fermi level rises through the gap, the defect's charge goes from +1 to 0. (+1/0) lies 4.52 eV above the valence-band top and 1.37 eV below the conduction-band bottom. No negative state was found to be stable in the gap (but no starting structure put a second electron into the first one's distortion).", "Counting from the valence-band top, the study from r²SCAN's energies, in HSE06's gap of 4.6 eV, has (+1/0) at 3.58 eV. That puts (+1/0) 1.05 eV below HSE06's conduction-band bottom. That study's energy at a charge of 0 isn't plain r²SCAN's, whose self-interaction tends to spread a carrier. The trapped electron's energy is taken from its orbital, as calculated in the same structure without that carrier. Not all of that study's levels are settled.", "At a charge of +1, it has 6 O at 1.87 to 2.06 Å, where Ga had 6 O at 1.93 to 2.07 Å. At a charge of 0, with one unpaired electron and 87% of the atoms' spin on one Ti, it has 6 O at 1.94 to 2.11 Å, where Ga had 6 O at 1.93 to 2.07 Å.", "The defect's own relaxation in DD-RSH-CAM gained 0.03 eV at +1 and 0.02 eV at 0. With self-interaction taken out, the study in r²SCAN traps an electron 1.05 eV from the conduction-band bottom, at a charge of 0. Methods can differ by half an eV or more on such a carrier, even on one structure.", "At a charge of 0 the defect can capture a hole from the valence-band top, which frees 4.52 eV. The atoms then move, by 1.4 amu^½ Å in mass-weighted distance, and give 1.24 eV to phonons, so the emission peaks at 3.28 eV. Of that relaxation, 0.40 eV is the correction for the cell's size, mostly for the ions' polarisation beyond it. The motion and its forces are only those within the cell. By the forces that set off that motion, the phonons' mean energy is 78 meV, and so the Huang–Rhys factor is 16. That makes the band 0.73 eV wide at half its height in the cold, and 0.77 eV at 300 K. The two states' parabolas cross 2.2 eV up, which is the classical barrier to capture without light. Any error in DD-RSH-CAM's gap passes into these energies. Stiff modes rule the phonons' mean energy, so the Huang–Rhys factor is a lower bound. This isn't the light of a transition within Ti's own d or f shells, which wasn't calculated. This hybrid's light, as it's calculated here, wasn't checked against measurement.", "Where Ti has a partly filled d or f shell, its levels are less sure, since its starting structures and spins come from semilocal functionals, and a hybrid too can misplace such a shell. At a charge of −1 the extra electrons spread widely from each of the search's usual starting structures that settled in PBEsol, whose conduction band lies too low. So four distorted starting structures were relaxed again at a k-point where that band lies 0.93 eV higher. None gave a settled structure with those electrons localised in the gap. A DX centre isn't ruled out.", "In our tests on oxides of Zn, Cd or main-group metals, DD-RSH-CAM's gap was usually wider than the measured one, in nine of them by 0.7 eV on average. So this gap may be too wide, and levels may lie nearer one edge or both than is given."]}, "run_times": ["HSE06 single point, with a search for lower states, in our DFT code, 2 runs (80 atoms): 212 to 419 s each on 8 vCPUs (AMD EPYC, Intel Xeon).", "HSE06 relaxation, with a search for lower states, in our DFT code, 4 runs (80 atoms): 111 to 1,626 s each on 8 vCPUs (AMD EPYC).", "HSE06 band edges of the host in our DFT code (10 atoms): 11 s on 16 vCPUs (AMD EPYC).", "HSE06 relaxation of the host's own cell in our DFT code (10 atoms): 19 s on 8 vCPUs (AMD EPYC).", "DD-RSH-CAM single point, with a search for lower states, in our DFT code, 2 runs (80 atoms): 170 to 341 s each on 8 vCPUs (AMD EPYC).", "DD-RSH-CAM relaxation, with a search for lower states, in our DFT code, 4 runs (80 atoms): 235 to 2,207 s each on 8 vCPUs (AMD EPYC).", "DD-RSH-CAM band edges of the host in our DFT code (10 atoms): 16 s on 16 vCPUs (AMD EPYC).", "DD-RSH-CAM relaxation of the host's own cell in our DFT code (10 atoms): 51 s on 8 vCPUs (AMD EPYC).", "DD-RSH-CAM band edges of the host in our DFT code (10 atoms): 34 s on 8 vCPUs (AMD EPYC).", "HSE06 single point of a reference in our DFT code, 2 runs (2 to 4 atoms): 37 s each on 8 vCPUs (AMD EPYC).", "r²SCAN single point, with a search for lower states, in our DFT code, 3 runs (80 atoms): 33 to 89 s each on 8 vCPUs (AMD EPYC).", "r²SCAN single point of a reference in our DFT code, 2 runs (2 to 4 atoms): 4 to 6 s each on 8 vCPUs (AMD EPYC)."]}